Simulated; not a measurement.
{"formula": "CdSb", "space_group": "Pbca", "property": "the elastic constants, and the bulk, shear and Young's moduli", "method": {"name": "small strains, starting from the crystal as relaxed in optB86b-vdW", "program": "VASP 6.6.1", "run_in": "optB86b-vdW", "as_run": ["VASP strained the relaxed crystal, in optB86b-vdW."], "in_general": "The cell is strained slightly along each independent direction, its atoms are relaxed, and the elastic constants are read from the stresses, in the ground state's own method and magnetic order. The moduli are Hill's means for a dense polycrystal at 0 K. They say how a perfect crystal gives at first, and nothing of when it yields or breaks. Our DFT code, VASP or ABINIT gives the forces and stresses, and our own scripts fit the constants to them. Outside our DFT code they also relax the atoms, and they correct VASP's stress for its cutoff."}, "notes": ["VASP strained the relaxed crystal, in optB86b-vdW."], "structure": {"cell": {"a": 6.53, "b": 8.324, "c": 8.599}, "sites": [["Cd", "8c", 0.0476, 0.1215, 0.1335], ["Sb", "8c", 0.1401, 0.5745, 0.8957]], "relaxed_in": "optB86b-vdW", "starting_structure": "a measured one from the Crystallography Open Database"}, "values": {"bulk_modulus_in_GPa": 44, "shear_modulus_in_GPa": 18, "Young's_modulus_in_GPa": 47}, "notes_on_the_results": {"notes": ["Elastic constants in GPa (atoms relaxed under strains of about 1%, x along a and y in the plane of a and b): C₁₁ = 62.7, C₁₂ = 33.9, C₁₃ = 28.8, C₂₂ = 75.1, C₂₃ = 32.2, C₃₃ = 68.4, C₄₄ = 11.8, C₅₅ = 24.1, C₆₆ = 19.3.", "A polycrystal, by Hill's mean: bulk modulus 43.8 GPa, shear modulus 17.9 GPa, Young's modulus 47.4 GPa, Poisson's ratio 0.32."]}, "run_times": {"this_calculation": ["The learned potential PET-OMat, finite-difference Hessian to precondition DFT's relaxation, 7 runs (16 atoms): 9 to 12 s each on 4 vCPUs (AMD EPYC), summing to 71 s.", "VASP, optB86b-vdW relaxation in a fixed cell for the elastic constants, 7 runs (16 atoms, 441 k-points): from 15 min (2 steps) to 58 min (4 steps) on 32 vCPUs, summing to 4.2 h.", "VASP, optB86b-vdW single point for the elastic constants (16 atoms, 441 k-points): 8.5 min on 32 vCPUs (AMD EPYC).", "Together these used 140 vCPU-hours."]}}